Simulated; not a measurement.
{"formula": "MgTeCl6", "space_group": "C2/m", "property": "relaxed structure and formation energy", "method": {"name": "r²SCAN+rVV10", "program": "dft", "known_error": "On layered crystals in our tests, it missed measured formation enthalpies by 0.08 eV per atom and volumes by 1.9% on average. Its competing phases and elements may have used any of our builds. Put on one zero, their energies agreed within 0.13 meV per atom in nine of ten, but about one magnetic run in fifty ended in another state."}, "notes": ["The values with spin–orbit coupling rest on a further run, with no atom moved. All the others leave it out.", "The hull is built from a list of measured and predicted phases of these elements, in the same method. Most of those were relaxed by a learned potential and then loosely by DFT, which in a few left the potential's cell as it was.", "A label such as Cl1 counts that element's sites, in the structure's order.", "The formation energy is relative to hcp Mg, trigonal Te and Cl₂ molecules.", "Our list of phases has no other structure of this formula, so none was compared.", "The gap of a halide in r²SCAN+rVV10 is typically 25 to 35% too narrow, by our tests.", "With spin–orbit coupling a gap in r²SCAN+rVV10 is usually too narrow, so it needn't be nearer the real one than the gap without."], "values": {"formation_energy_eV_per_atom": -1.259, "energy_above_hull_meV_per_atom": 79, "cohesive_energy_eV_per_atom": 2.78, "band_gap_eV": 2.71, "gap_is_direct": false, "least_direct_gap_eV": 3.16, "density_g_per_cm3": 2.97, "volume_Å3_per_atom": 25.46, "magnetic_order": "none", "formation_energy_with_spin_orbit_eV_per_atom": -1.251, "band_gap_with_spin_orbit_eV": 2.59, "least_direct_gap_with_spin_orbit_eV": 2.84, "dimensions_of_bonding": 2, "is_polar": false, "nearest_neighbours_Å": {"Mg–Cl": 2.48, "Te–Cl": 2.52}, "neighbours": {"Mg": "6 Cl (4 at 2.48 and 2 at 2.57 Å) [MgCl₆ octahedron]", "Te": "6 Cl (2 at 2.52 and 4 at 2.57 Å) [TeCl₆ octahedron, angles 85 to 95°]", "Cl1": "1 Te at 2.52 Å and 1 Mg at 2.57 Å", "Cl2": "1 Mg at 2.48 Å and 1 Te at 2.57 Å"}, "lowest_mixture_of_other_formulas": [{"formula": "TeCl4", "space_group": "C2/c", "share_of_atoms": 0.625, "formation_energy_eV_per_atom": -0.803, "structure_is_from": "the Materials Project"}, {"formula": "MgCl2", "space_group": "R-3m", "share_of_atoms": 0.375, "formation_energy_eV_per_atom": -2.229, "structure_is_from": "the Materials Project"}], "energy_above_that_mixture_meV_per_atom": 79}, "structure": {"cell": {"a": 6.277, "b": 10.897, "c": 6.277, "beta": 108.41}, "sites": [["Mg", "2a", 0, 0, 0], ["Te", "2d", 0, 0.5, 0.5], ["Cl", "4i", 0.2526, 0, 0.7482], ["Cl", "8j", 0.2419, 0.159, 0.2422]], "relaxed_in": "r²SCAN+rVV10", "before_relaxation": {"source": "a calculated one from the Alexandria database", "space_group": "C2/m", "cell": {"a": 6.373, "b": 12.852, "c": 6.373, "beta": 108.55}, "sites": [["Mg", "2a", 0, 0, 0], ["Te", "2d", 0, 0.5, 0.5], ["Cl", "4i", 0.2538, 0, 0.7439], ["Cl", "8j", 0.2427, 0.1351, 0.2412]]}}, "notes_on_the_results": {"notes": ["DFT reaches this structure both by itself and after a learned potential has taken the relaxation's first steps. No distortion of lower symmetry was looked for, except any that an order of spins or orbitals brings, so the crystal may be unstable against one.", "Through its 6 Cl, Mg shares edges with 2 Te, and corners with 2 Te. Through its 6 Cl, Te shares edges with 2 Mg, and corners with 2 Mg.", "The strongest bonds, judged by their lengths, form layers, and the shortest contact between those is Cl–Cl at 3.66 Å.", "No moments survive from a start with parallel spins.", "The band gap is indirect, from a point near k = (0.25, 0, 0.26) to the zone-boundary point k = (0.5, 0.5, −0.5). The least direct gap lies at the zone-boundary point k = (0, 0, 0.5). Here k is in the reciprocal axes of the conventional cell."]}, "run_times": {"relaxation_and_ground_state": ["The learned potential PET-MAD, first guess at the structure, which DFT may not use (8 atoms): 15 s on 4 vCPUs (Intel Xeon).", "r²SCAN+rVV10 single point, 3 runs (8 atoms): from 7 s (30 k-points) to 20 s (36 k-points, spin-polarised) on 4 vCPUs (Intel Xeon), summing to 46 s.", "r²SCAN+rVV10 relaxation, 3 runs (8 atoms): from 13 s (30 k-points, 4 steps) to 26 s (36 k-points, 7 steps) on 4 vCPUs (Intel Xeon), summing to 63 s.", "r²SCAN+rVV10 relaxation (8 atoms, 192 k-points, 4 steps): 10 s on 16 vCPUs (Intel Xeon).", "r²SCAN+rVV10 single point with band energies (8 atoms, 45 k-points, bands at 119 k-points): 7 s on 16 vCPUs (Intel Xeon).", "r²SCAN+rVV10 single point with band energies (8 atoms, 45 k-points, bands at 40 k-points): 9 s on 4 vCPUs (Intel Xeon).", "r²SCAN+rVV10+SOC single point with band energies, 2 runs (8 atoms, 30 k-points): 6 s (bands at 12 k-points) and 12 s (with a search for the band edges over many further k-points) on 16 vCPUs (Intel Xeon).", "Together these used 18 vCPU-minutes."]}}